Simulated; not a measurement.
{"formula": "Li3NdSe3", "space_group": "R-3", "property": "relaxed structure and formation energy", "method": {"name": "r²SCAN", "program": "our DFT code", "known_error": "On compounds of trivalent lanthanides with 4f in the core in our tests, it missed measured volumes by 1.5% and five formation enthalpies by 0.1 eV per atom on average. Its competing phases and elements may have used any of our builds. Put on one zero, their energies agreed within 0.13 meV per atom in nine of ten, but about one magnetic run in fifty ended in another state."}, "notes": ["A learned potential took the relaxation's first steps, and DFT finished it. No distortion of lower symmetry was looked for, except any that an order of spins or orbitals brings, so the crystal may be unstable against one.", "The hull is built from a list of measured and predicted phases of these elements, in the same method. Most of those were relaxed by a learned potential and then loosely by DFT, which in a few left the potential's cell as it was.", "The formation energy is relative to bcc Li, double hcp Nd and trigonal Se.", "Our list of phases has no other structure of this formula, so none was compared.", "Nd is calculated as trivalent, with its 4f electrons held in the core, so their moment and levels are left out. Its PAW file is pslibrary's, regenerated with an added f projector that was set by agreement with VASP.", "Holding 4f in the core leaves false steps in formation energy from one lanthanide to the next. The energy above the hull mostly cancels these steps. A frozen 4f shell overstates the lanthanides' contraction. In our r²SCAN tests against measured cells, insulators' volumes were typically 2% too large with Pr or Nd and 1 to 2% too small with Dy to Tm, against 0.5% too large with Y, La or Lu.", "The gap in r²SCAN is usually too narrow, but the 4f levels that are left out, above all Pr's and Tb's, can really lie inside a wide gap, and make the real one narrower still."], "values": {"formation_energy_eV_per_atom": -1.696, "energy_above_hull_meV_per_atom": 14, "band_gap_eV": 2.76, "gap_is_direct": false, "least_direct_gap_eV": 3.08, "density_g_per_cm3": 4.08, "volume_Å3_per_atom": 23.35, "magnetic_order_without_4f_moments": "none", "dimensions_of_bonding": 3, "is_polar": false, "nearest_neighbours_Å": {"Li–Se": 2.57, "Nd–Se": 2.95}, "neighbours": {"Li": "4 Se at 2.57 to 2.63 Å [LiSe₄ tetrahedron, angles 103 to 124°]", "Nd": "6 Se (3 at 2.95 and 3 at 2.97 Å) [NdSe₆ octahedron, angles 88 to 96°]", "Se": "4 Li at 2.57 to 2.63 Å and 2 Nd at 2.95 and 2.97 Å"}, "shortest_distances_of_other_pairs_Å": {"Li–Li": 3.01, "Li–Nd": 3.57}, "lowest_mixture_of_other_formulas": [{"formula": "LiNdSe2", "space_group": "R-3m", "share_of_atoms": 0.571, "formation_energy_eV_per_atom": -1.92, "structure_is_by_analogy": true}, {"formula": "Li2Se", "space_group": "Fm-3m", "share_of_atoms": 0.429, "formation_energy_eV_per_atom": -1.429, "structure_is_from": "the Materials Project"}], "energy_above_that_mixture_meV_per_atom": 14}, "structure": {"cell": {"a": 7.404, "c": 20.652}, "sites": [["Li", "18f", 0.0085, 0.3104, 0.1224], ["Nd", "6c", 0, 0, 0.3338], ["Se", "18f", 0.0035, 0.3596, 0.915]], "relaxed_in": "r²SCAN", "before_relaxation": {"source": "a calculated one from the Alexandria database", "space_group": "R-3", "cell": {"a": 7.44, "c": 20.698}, "sites": [["Li", "18f", 0.008, 0.3113, 0.1221], ["Nd", "6c", 0, 0, 0.3337], ["Se", "18f", 0.0035, 0.3593, 0.9151]]}}, "notes_on_the_results": {"notes": ["Through its 4 Se, Li shares edges with 3 Li and 2 Nd, and corners with 6 Li (Li–Se–Li 98 to 120°) and 4 Nd. Through its 6 Se, Nd shares edges with 6 Li and 3 Nd, and corners with 12 Li.", "The relaxed crystal is itself among the listed phases, one from Alexandria.", "No moments survive from a start with parallel spins.", "The band gap is indirect, from Γ to the zone-boundary point k = (0.5, 0, 0.5). The least direct gap lies at a point near k = (0.43, 0, 0). Here k is in the reciprocal axes of the conventional cell."]}, "run_times": {"relaxation_and_ground_state": ["The learned potential PET-OMat, first guess at the structure, which DFT may not use (14 atoms): 16 s on 4 vCPUs (Intel Xeon).", "Our DFT code, r²SCAN single point, 2 runs (14 atoms): 10 s (3×3×3 k-mesh, spin-polarised) and 15 s (5×5×5 k-mesh) on 4 vCPUs (Intel Xeon 6975P-C).", "Our DFT code, r²SCAN relaxation (14 atoms, 3×3×3 k-mesh, 5 steps): 14 s on 4 vCPUs (Intel Xeon).", "Our DFT code, r²SCAN single point with band energies, 2 runs (14 atoms, 3×3×3 k-mesh): 12 s (bands at 51 k-points) and 47 s (bands at 40 k-points) on 4 vCPUs (AMD EPYC).", "Together these used 7.6 vCPU-minutes."]}}